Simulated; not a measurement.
{"formula": "B6O", "space_group": "Cmcm", "property": "dielectric response", "method": {"name": "r²SCAN perturbation theory, at 0 K", "program": "dft", "known_error": "In our tests against measurements, in r²SCAN, electronic permittivities of main-group and closed-shell compounds were typically 4% too high (65 crystals), and static ones under 20 were 4% off (85, mostly measured at room temperature)."}, "notes": ["The indices and the reflectance, at normal incidence, hold well below the gap and above the vibrations, and the polarisability is by Clausius and Mossotti's relation. A single permittivity is a mean over directions, and the single index and the reflectance follow from the mean electronic permittivity. The principal indices are listed lowest first, and the birefringence is their spread.", "Tensors have x along a and y in the plane of a and b, and a Born tensor is that of the atom at its site's listed position, with a row for each direction of the field. An element's sites are numbered in the structure's order.", "The listed frequencies are harmonic, at Γ and transverse, with each degenerate set given once. Stability away from Γ wasn't calculated.", "The remaining notes are on the crystal's structure and ground state.", "The gap in r²SCAN is typically 20 to 30% too narrow, by our tests."], "caution": "Some of these results are doubtful; see the notes after them.", "structure": {"cell": {"a": 5.372, "b": 8.749, "c": 8.704}, "sites": [["B", "8f", 0, 0.0494, 0.0834], ["B", "8f", 0, 0.2559, 0.0876], ["B", "8g", 0.1653, 0.3242, 0.25], ["B", "8g", 0.1658, 0.9875, 0.25], ["B", "16h", 0.2373, 0.3454, 0.6492], ["O", "8f", 0, 0.3403, 0.561]], "relaxed_in": "r²SCAN", "starting_structure": "a calculated one from the Open Quantum Materials Database"}, "values": {"static_permittivity": 6.28, "electronic_permittivity": 5.6, "ionic_permittivity": 0.69, "refractive_index": 2.37, "principal_refractive_indices": [2.317, 2.336, 2.442], "birefringence": 0.124, "reflectance_below_the_gap": 0.165, "electronic_polarisability_Å3_per_formula_unit": 7.39, "static_permittivity_tensor": [[6.27, 0, 0], [0, 6.26, 0], [0, 0, 6.32]], "electronic_permittivity_tensor": [[5.37, 0, 0], [0, 5.96, 0], [0, 0, 5.46]], "born_charges_e": [{"site": "B1", "mean": -0.15, "tensor": [[-0.3, 0, 0], [0, -0.27, 0.06], [0, 0.21, 0.12]]}, {"site": "B2", "mean": 0.81, "tensor": [[0.07, 0, 0], [0, 0.62, -0.47], [0, -0.7, 1.75]]}, {"site": "B3", "mean": -0.19, "tensor": [[-0.07, 0.23, 0], [0.18, -0.14, 0], [0, 0, -0.37]]}, {"site": "B4", "mean": -0.05, "tensor": [[0.03, -0.36, 0], [-0.28, 0.02, 0], [0, 0, -0.19]]}, {"site": "B5", "mean": 0.76, "tensor": [[1.43, 0.09, 0.81], [0.33, 0.33, 0.12], [0.73, -0.06, 0.52]]}, {"site": "O", "mean": -1.94, "tensor": [[-2.57, 0, 0], [0, -0.9, -0.76], [0, -0.71, -2.34]]}], "infrared_active_frequencies_cm-1": [279, 408, 520, 528, 560, 563, 566, 596, 628, 702, 715, 742, 748, 764, 768, 794, 799, 802, 864, 868, 892, 907, 907, 922, 1037, 1043, 1051, 1080, 1124, 1124, 1150], "permittivity_that_each_adds": [0.0, 0.03, 0.01, 0.0, 0.01, 0.0, 0.0, 0.01, 0.0, 0.0, 0.01, 0.01, 0.0, 0.0, 0.0, 0.0, 0.02, 0.0, 0.04, 0.0, 0.0, 0.05, 0.02, 0.0, 0.21, 0.23, 0.0, 0.01, 0.0, 0.02, 0.01], "other_optical_frequencies_cm-1": [274, 289, 371, 384, 419, 483, 508, 527, 530, 536, 546, 547, 559, 576, 585, 591, 640, 641, 677, 681, 686, 746, 748, 768, 790, 800, 807, 808, 811, 820, 821, 825, 829, 838, 839, 858, 886, 887, 908, 997, 1024, 1063, 1066, 1082, 1105, 1112, 1132, 1141, 1149, 1152], "highest_polar_longitudinal_frequency_cm-1": 1152}, "ground_state": {"method": "r²SCAN", "program": "dft", "energy_above_hull_meV_per_atom": 0, "magnetic_order": "none"}, "notes_on_the_results": {"notes": ["The k-mesh may be coarse for the vibrations. It wasn't refined further, since a small error in their forces would change the static permittivity by under 4%.", "Of the 0.69 that the ions add to the mean permittivity, 0.23 comes from the vibration at 1043 cm⁻¹ (kinetic energy 82% B and 18% O) and 0.21 from that at 1037 cm⁻¹ (82% B and 18% O). The polar vibrations' mean frequency, weighted by what each adds and taken over inverse squares, is 944 cm⁻¹. That leaves out those under 520 cm⁻¹, which together add only 0.03.", "The lowest optical vibration's kinetic energy is 83% B and 17% O, and the highest one's 100% B.", "The structure's symmetry forbids piezoelectricity."]}, "run_times": {"this_property": ["r²SCAN DFPT Γ-point phonons, permittivity and Born charges with their ground state (28 atoms, 81 k-points, further k-points of its own for the field's response): 46 s on 16 vCPUs (Intel Xeon)."]}}